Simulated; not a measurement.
{"formula": "HgAsP", "space_group": "R3m", "property": "piezoelectric response", "method": {"name": "r²SCAN+rVV10, from the Berry phases and stresses of strained cells, the Born charges and the vibrations at Γ, at 0 K, with the response to a field in r²SCAN", "program": "dft", "known_error": "In our tests of r²SCAN on three crystals like wurtzite, d₃₃ was 2 to 20% from the measured one, and a soft crystal's coefficients, or those whose electrons' and atoms' parts largely cancel, can be much further off."}, "notes": ["The coefficients are the independent ones of one domain, in Voigt's notation, with x along a and y in the plane of a and b. e is for a held strain, and d for a free crystal.", "The values leave out spin–orbit coupling.", "The remaining notes are on the crystal's structure and ground state.", "Without spin–orbit coupling, a narrow gap in r²SCAN+rVV10 of a compound of Sb, Te, Hg or Tl can be too wide as well as too narrow."], "caution": "Some of these results are doubtful; see the notes after them.", "structure": {"cell": {"a": 3.414, "c": 22.035}, "sites": [["Hg", "3a", 0, 0, 0], ["As", "3a", 0, 0, 0.4755], ["P", "3a", 0, 0, 0.2016]], "relaxed_in": "r²SCAN+rVV10", "starting_structure": "a calculated one from the Alexandria database"}, "values": {"largest_longitudinal_e_C_per_m2": 0.1, "largest_longitudinal_d_pC_per_N": 2.9, "largest_shear_d_pC_per_N": 3.7, "size_of_hydrostatic_d_pC_per_N": 2.0, "largest_longitudinal_g_mV_m_per_N": 30.5, "largest_thickness_coupling_k2_percent": 0.2, "largest_shear_thickness_coupling_k2_percent": 0.2, "largest_clamped_film_e31f_C_per_m2": 0.12, "largest_harvesting_figure_GPa": 0.1, "e_C_per_m2": {"e15": -0.01, "e22": 0.1, "e31": -0.02, "e33": 0.07}, "d_pC_per_N": {"d15": -2.5, "d22": 1.2, "d31": -0.4, "d33": 2.9}, "elastic_constants_GPa": {"C11": 100, "C12": 22.9, "C13": 11.3, "C33": 28.7, "C44": 4.8, "C14": 1.1}}, "ground_state": {"method": "r²SCAN+rVV10", "program": "dft", "energy_above_hull_meV_per_atom": 62, "magnetic_order": "none"}, "notes_on_the_results": {"notes": ["The longitudinal e is largest in size along (x, y, z) = (0.00, −0.99, 0.15), at −0.10 C/m². Of that, −0.06 comes from the electrons with the atoms held, and −0.04 from the atoms' shifts.", "A plate's most nearly longitudinal thickness vibration has a coupling k² of up to 0.2%, with the plate's normal along c. Along it, the static permittivity with the cell held is 10.6, and the stiffness against stretching is 29 GPa. A shear thickness vibration's k² is up to 0.2%, with the normal along (x, y, z) = (0.00, −0.46, 0.89). Its motion is along (x, y, z) = (0.00, 0.64, 0.77), with an e of 0.06 C/m² in size and a stiffness at zero field of 17.9 GPa. The static permittivity along that normal is 11.6.", "In a film that its substrate holds in the plane, the transverse coefficient e₃₁,f, which is the charge on its faces for a stretch in the plane, is up to 0.12 C/m² in size, with the film's normal along (x, y, z) = (0.00, −1.00, 0.08). With that normal, e₃₁,f is +0.12 C/m² for a stretch along (x, y, z) = (1.00, 0.00, 0.00), against +0.02 for one across that. Of the +0.12, +0.02 comes from the electrons with the atoms held, and +0.10 from the atoms' shifts, to which the vibration at 23 cm⁻¹ (46% As, 35% Hg and 19% P, by kinetic energy) gives +0.12. The harvesting figure e₃₁,f²/ε is up to 0.1 GPa, with the normal along (x, y, z) = (0.00, −1.00, 0.10), where the film's relative permittivity is 15.3.", "In size, the largest longitudinal d is 2.9 pC/N, along c. The largest voltage coefficient g of a plate with electrodes on its faces, which is d over the free crystal's permittivity, both along its normal, is 30.5 mV m/N, along c. The largest shear coefficient of any cut is 3.7 pC/N in size, with the field along (x, y, z) = (0.00, −0.56, 0.83), and the shear in a plane that contains the field. The hydrostatic coefficient, which is the polarisation that an equal pressure on all sides gives, is 2.0 pC/N in size. For a field along the polar axis, in whichever sense gives the larger result, the least of the three principal strain coefficients is −0.4 pC/N. That is no further from zero than its error of 0.8 pC/N, so its sign isn't settled."]}, "run_times": {"this_property": ["r²SCAN+rVV10 finite-difference Γ-point phonons with their ground state (3 atoms, 432 k-points): 26 s on 16 vCPUs (Intel Xeon).", "r²SCAN DFPT permittivity and Born charges with their ground state (3 atoms, 432 k-points, 2,048-point k-mesh for the density and further k-points of its own for the field's response): 1.9 min on 4 vCPUs (AMD EPYC).", "r²SCAN+rVV10 single point with Berry-phase polarisation, 5 runs (3 atoms, 10×10×10 k-mesh): 33 to 57 s each on 4 vCPUs (AMD EPYC), summing to 3.9 min.", "Together these used 30 vCPU-minutes."]}}